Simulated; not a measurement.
{"formula": "Sc3Fe7B2", "space_group": "R-3m", "property": "magnetic moments under pressure", "method": {"name": "r²SCAN, from cells of slightly less and more volume with the shape and atoms relaxed, at 0 K", "program": "dft", "known_error": "In our tests of r²SCAN on three strongly magnetic metals, the net moment's fall with pressure was within 12% of the measured one in two of them, but three times too small in YFe₂, and in 29 crystals whose d ln m/d ln V was 1 or more, another meta-GGA found no magnetic order in half, and typically differed by a factor of two in the rest."}, "notes": ["The remaining notes are on the crystal's structure and ground state.", "r²SCAN puts the magnetic metals Cr, Fe and Co too low in energy beside many of their compounds, so one that has been made can seem unstable, most of all where that element is among its competing phases.", "r²SCAN can give a metal moments that are too large, or that the real one lacks, and can choose the wrong order."], "structure": {"cell": {"a": 4.986, "c": 21.235}, "sites": [["Sc", "3a", 0, 0, 0], ["Sc", "6c", 0, 0, 0.143], ["Fe", "3b", 0, 0, 0.5], ["Fe", "18h", 0.1666, 0.8334, 0.2622], ["B", "6c", 0, 0, 0.3326]], "relaxed_in": "r²SCAN", "starting_structure": "a calculated one from the Alexandria database"}, "values": {"log_moment_slope_with_log_volume": 1.1, "hydrostatic_bulk_modulus_GPa": 144}, "ground_state": {"method": "r²SCAN", "program": "dft", "energy_above_hull_meV_per_atom": 49, "magnetic_order": "ferrimagnetic"}, "notes_on_the_results": {"notes": ["With 2% less and more volume (steps of 0.02 in ln V), and the shape and atoms relaxed, in the same magnetic order, the pressure changes by +3.03 and −2.73 GPa, which is a bulk modulus of 144 GPa. Each 1% of volume changes a by 0.34% and c by 0.31%.", "The integral of the spin density's size, which is 1.69 μB per atom, changes by −2.15% when squeezed and by +2.23% when stretched, so d ln m/d ln V is 1.10. The net moment changes by −0.178 and +0.191 μB per formula unit."]}, "run_times": {"this_property": ["r²SCAN relaxation in a fixed cell, 5 runs (12 atoms, 675 k-points, spin-polarised): from 18 s (1 step) to 31 s (4 steps) on 16 vCPUs (AMD EPYC), summing to 2.0 min."]}}